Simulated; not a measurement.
{"formula": "La2CoRh3As4", "space_group": "P-4m2", "property": "plasma frequency and Fermi velocity", "method": {"name": "r²SCAN", "program": "The DFT code and BoltzTraP2 26.3.1", "known_error": "In our tests on 28 metals, its plasma frequencies missed the measured ones by 13% in the median and were mostly too high, most of all in the magnets Fe and FeSn, at 1.7 and 2.6 times the measured."}, "notes": ["BoltzTraP2 interpolated the bands from 2616 irreducible k-points. The sums over the Fermi surface are at 300 K, without spin–orbit coupling. The plasma frequency is Drude's, unscreened. All electrons are taken to have one mean free path λ, which isn't calculated. Correlations that make electrons heavier are left out.", "These are the figures of the magnetic order that is given, and can change much with that order.", "The remaining notes are on the crystal's structure and ground state.", "r²SCAN puts the magnetic metals Cr, Fe and Co too low in energy beside many of their compounds, so one that has been made can seem unstable, most of all where that element is among its competing phases.", "r²SCAN can give a metal moments that are too large, or that the real one lacks, and can choose the wrong order."], "structure": {"cell": {"a": 4.34, "c": 9.783}, "sites": [["La", "2g", 0, 0.5, 0.2521], ["Co", "1a", 0, 0, 0], ["Rh", "1b", 0.5, 0.5, 0], ["Rh", "2g", 0, 0.5, 0.6168], ["As", "1c", 0.5, 0.5, 0.5], ["As", "1d", 0, 0, 0.5], ["As", "2g", 0, 0.5, 0.8722]], "relaxed_in": "r²SCAN", "starting_structure": "a calculated one from the Alexandria database"}, "values": {"plasma_frequency_eV": 2.17, "rms_fermi_velocity_1e5_m_per_s": 2.88, "resistivity_times_mean_free_path_1e-16_ohm_m2": 34.8, "lowest_plasma_frequency_eV": 1.57, "highest_plasma_frequency_eV": 2.42, "resistivity_times_mean_free_path_along_best_axis_1e-16_ohm_m2": 29.4, "resistivity_times_mean_free_path_along_worst_axis_1e-16_ohm_m2": 55.1}, "ground_state": {"method": "r²SCAN", "program": "dft", "energy_above_hull_meV_per_atom": 33, "magnetic_order": "antiferromagnetic"}, "notes_on_the_results": {"notes": ["The plasma frequency is 2.42 eV in the ab plane and 1.57 along c, with a root mean square of 2.17. On their own k-mesh, these sums have 0.40 states per eV and atom at the Fermi level.", "The resistivity times λ is 29.4 × 10⁻¹⁶ Ω m² in the ab plane and 55.1 along c, with a harmonic mean of 34.8."]}, "run_times": {"this_property": ["r²SCAN single point with band energies, 19 runs (20 atoms, 256 k-points, spin-polarised): from 61 s (bands at 30 k-points) to 4.9 min (bands at 374 k-points) on 16 vCPUs (AMD EPYC), summing to 74 min.", "BoltzTraP2, band interpolation and Boltzmann transport, 6 runs (20 atoms, 16 bands): from 6 s (30 irreducible k-points) to 89 s (2,616 irreducible k-points) on 4 vCPUs, summing to 2.1 min.", "Together these used 20 vCPU-hours."]}}